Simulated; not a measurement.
{"formula": "ZnSbF5", "space_group": "P2_1/c", "property": "refractive index and optical absorption", "method": {"name": "r²SCAN by independent particles, moved to HSE06's gap, without excitons, local fields, phonons or spin–orbit coupling", "program": "dft", "known_error": "In our tests on 54 crystals with direct gaps over 1.2 eV, it missed the refractive index measured below the gap by 3% on average, while Abbe numbers were about a quarter too high, and absorption near the edge was often only half the measured."}, "notes": ["If p, d or f levels of Sb form a band edge, spin–orbit coupling mixes them, which can brighten a weak or forbidden transition, though not one that parity forbids, and can shrink the spread between polarisations.", "The onsets rest on HSE06's gap, which is too narrow in such halides, and leave out excitons, which lower a real edge and so take back part of that error. In our tests on five, that gap lay from 1.5 eV under the measured edge of absorption to 0.3 above it.", "Coordinates of k are in the reciprocal axes of the conventional cell.", "The remaining notes are on the crystal's structure and ground state.", "The gap of a halide in r²SCAN is typically 25 to 35% too narrow, by our tests."], "caution": "The crystal's structure or ground state is in some doubt; see the notes after the results.", "values": {"refractive_index_at_long_wavelengths": 1.65, "electronic_permittivity": 2.71, "refractive_index_at_589_nm": 1.67, "refractive_index_at_589_nm_by_polarisation": {"perpendicular to the ab plane": 1.64, "along b": 1.68, "along a": 1.69}, "birefringence_at_long_wavelengths": 0.05, "birefringence_at_589_nm": 0.054, "abbe_number": 39, "onset_of_direct_absorption_at_1_per_μm_eV": 5.86, "onset_above_band_gap_eV": 0.64, "onset_of_direct_absorption_at_10_per_μm_eV": 6.09, "direct_absorption_at_589_nm_per_μm": 0, "efficiency_of_an_ideal_solar_cell_0.5_μm_thick_by_direct_absorption_percent": 0.0}, "structure": {"cell": {"a": 5.619, "b": 9.998, "c": 8.173, "beta": 121.73}, "sites": [["Zn", "4e", 0.0369, 0.0218, 0.3116], ["Sb", "4e", 0.4487, 0.7246, 0.6708], ["F", "4e", 0.1335, 0.6063, 0.039], ["F", "4e", 0.1982, 0.6799, 0.3926], ["F", "4e", 0.2088, 0.5679, 0.6816], ["F", "4e", 0.3111, 0.0825, 0.8497], ["F", "4e", 0.3515, 0.1484, 0.442]], "relaxed_in": "r²SCAN", "starting_structure": "a calculated one from the Alexandria database"}, "ground_state": {"method": "r²SCAN", "program": "dft", "energy_above_hull_meV_per_atom": 35, "magnetic_order": "none"}, "notes_on_the_results": {"notes": ["Every transition is moved up by 0.94 eV, which makes the least direct gap 5.23 eV, as in HSE06. That is also its band gap.", "The transition across r²SCAN's least direct gap, at the zone-boundary point k = (0.5, 0, 0), is forbidden or nearly so: its Kane energy 2|p|²/m is under 0.01 eV. The first transition at that point whose mean Kane energy is 1 eV or more lies 0.71 eV higher.", "Direct absorption that is under 1 per μm, but can still matter in a thick piece, begins at the least direct gap of 5.23 eV.", "Some polarisation reaches 1 per μm at 5.74 eV, and at 6.08 eV all of them do, a spread of 0.34 eV. The first polarisation lies at 14° from a and the last along b, 90° apart.", "Up to 12 eV, the mean ε₂, smoothed by 0.1 eV, has peaks of 3.7 at 6.7 eV and 2.9 at 7.8 eV.", "The remaining notes are on the crystal's structure and ground state.", "Learned potentials relaxed some other structures of this formula and put them higher, and DFT didn't calculate them, so one may still be lower."]}, "run_times": {"this_property": ["HSE06 single point with band energies (28 atoms, 20 k-points, bands at 6 k-points): 31 s on 16 vCPUs (AMD EPYC).", "r²SCAN single point with independent-particle optics (28 atoms, 40 k-points, 208 bands, k·p interpolation between the k-points): 1.8 min on 4 vCPUs (AMD EPYC).", "r²SCAN single point with independent-particle optics (28 atoms, 40 k-points, 1 k-point for the optics, 49 empty bands): 40 s on 4 vCPUs (AMD EPYC).", "Together these used 18 vCPU-minutes."]}}